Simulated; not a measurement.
{"material": "Si₀.₇₅Ge₀.₂₅/Si₀.₉₀₆₂₅Sn₀.₀₉₃₇₅ on Si₀.₇₅Ge₀.₂₅(001)", "family": "junctions of silicon, germanium and tin", "design": {"substrate": "Si0.75Ge0.25", "face": "001", "first": "Si0.75Ge0.25", "second": "Si0.90625Sn0.09375"}, "junction": "Si₀.₇₅Ge₀.₂₅/Si₀.₉₀₆₂₅Sn₀.₀₉₃₇₅ on Si₀.₇₅Ge₀.₂₅(001)", "substrate": "Si0.75Ge0.25", "face": "001", "method": "VASP. Each layer is strained to the substrate's lattice and relaxed in r²SCAN+rVV10. Its band edges are HSE06's, plus the shift that spin–orbit coupling gives the valence edge in r²SCAN. A superlattice of the two, relaxed in r²SCAN, lines them up. An alloy's conduction edge is the centre of its lowest unfolded valley. Its valence edge comes from the centre of its cell's three top levels, split again by the standard three-band formula, with its parents' calculated splitting under this strain and the cell's own strength of spin–orbit coupling.", "check_against_measurements": {"summary": "Against 19 measured junctions on (001), the barrier for holes missed by 0.10 eV on average, which passed narrowly. Most were measured by only one laboratory each, 17 have pure silicon as one side, and only three differ in tin, by up to 10%. The four barriers for electrons all join silicon to alloys with at most 35% germanium, so those in germanium-rich or tin alloys are unchecked, as are junctions of germanium with its tin alloys, the (110) face and the gaps.", "properties": {"barrier for holes": {"bar": "met", "least_change_taken_as_resolved": "0.2 eV"}, "barrier for electrons": {"bar": "missed, with only four measured junctions against the six needed, though those were 0.05 eV off on average", "least_change_taken_as_resolved": "0.2 eV"}}}, "limits": "The atoms are at rest and the interfaces abrupt. Each layer is taken as coherent and uniform, whether or not it could be grown so. This method's gaps are mostly too small, by up to about 0.3 eV in cubic III–V compounds, 0.5 in cubic II–VI ones and 0.9 in ZnO, so it can close a narrow gap that is really open. Against the centre of the top levels in cells of 256 atoms, in r²SCAN without spin–orbit coupling, an alloy's valence edge was mostly within 0.04 eV, but up to 0.12 too low in alloys of very unlike anions, whose highest, partly localised level lay up to 0.18 above it. The small cell also mixes the valleys, so the conduction edge can lie 0.3 eV above the cell's lowest level, and is then uncertain by about 0.1.", "definition": "A barrier is the step in energy that a carrier meets in passing from the first layer into the second, as the mean of the superlattice's two interfaces. For electrons it is the second layer's conduction edge less the first's, and for holes the first layer's valence edge less the second's.", "barriers_eV": {"HSE06": {"electrons": -0.074, "holes": -0.108}, "HSE06 with spin–orbit coupling": {"electrons": -0.074, "holes": -0.128}}, "alignment_as_calculated": "of type I, with both carriers in the second layer, though its smaller barrier is near enough to zero for the method's error to change the type", "first_layer": {"material": "Si0.75Ge0.25", "cell": "one special quasirandom structure of 32 atoms", "unstrained_a_by_Vegards_law_A": 5.486, "mean_strain_in_plane_percent": 0.0, "strain_along_growth_axis_percent": -0.18, "mean_tensile_stress_in_plane_GPa": 0.2, "mean_bond_lengths_A": {"Ge–Ge": 2.429, "Si–Ge": 2.39, "Si–Si": 2.358}, "band_gap_eV": {"HSE06": 1.059, "HSE06 with spin–orbit coupling": 1.02}, "HSE06_valleys_above_conduction_edge_eV": {"Δ": [0.03, 0.04, 0.0], "X": [0.12, 0.16, 0.09], "L": [0.78, 0.79, 0.78, 0.79], "Γ": [2.09]}, "splitting_of_top_two_valence_bands_from_its_parents_under_this_strain_eV": 0.0, "small_cells_own_highest_level_above_the_valence_edge_eV": 0.005, "structure_before_relaxing": {"cell_A": [[7.758, 0.0, 0.0], [0.0, 7.758, 0.0], [0.0, 0.0, 10.972]], "symbols": ["Si", "Si", "Si", "Ge", "Ge", "Si", "Si", "Si", "Si", "Si", "Si", "Si", "Ge", "Si", "Ge", "Si", "Si", "Si", "Si", "Si", "Ge", "Si", "Si", "Si", "Si", "Ge", "Ge", "Si", "Si", "Ge", "Si", "Si"], "positions_A": [[0.0, 0.0, 0.686], [1.94, 0.0, 2.057], [1.94, 1.94, 3.429], [0.0, 1.94, 4.8], [0.0, 0.0, 6.172], [1.94, 0.0, 7.543], [1.94, 1.94, 8.915], [0.0, 1.94, 10.286], [0.0, 3.879, 0.686], [1.94, 3.879, 2.057], [1.94, 5.819, 3.429], [0.0, 5.819, 4.8], [0.0, 3.879, 6.172], [1.94, 3.879, 7.543], [1.94, 5.819, 8.915], [0.0, 5.819, 10.286], [3.879, 0.0, 0.686], [5.819, 0.0, 2.057], [5.819, 1.94, 3.429], [3.879, 1.94, 4.8], [3.879, 0.0, 6.172], [5.819, 0.0, 7.543], [5.819, 1.94, 8.915], [3.879, 1.94, 10.286], [3.879, 3.879, 0.686], [5.819, 3.879, 2.057], [5.819, 5.819, 3.429], [3.879, 5.819, 4.8], [3.879, 3.879, 6.172], [5.819, 3.879, 7.543], [5.819, 5.819, 8.915], [3.879, 5.819, 10.286]]}, "structure_after_relaxing": {"cell_A": [[7.758, 0.0, 0.0], [0.0, 7.758, 0.0], [0.0, 0.0, 10.953]], "symbols": ["Si", "Si", "Si", "Ge", "Ge", "Si", "Si", "Si", "Si", "Si", "Si", "Si", "Ge", "Si", "Ge", "Si", "Si", "Si", "Si", "Si", "Ge", "Si", "Si", "Si", "Si", "Ge", "Ge", "Si", "Si", "Ge", "Si", "Si"], "positions_A": [[0.004, 0.008, 0.691], [1.947, -0.003, 2.044], [1.967, 1.939, 3.381], [0.002, 1.931, 4.744], [0.004, -0.018, 6.189], [1.944, 0.024, 7.559], [1.944, 1.939, 8.907], [0.011, 1.937, 10.267], [0.024, 3.873, 0.664], [1.943, 3.882, 2.037], [1.944, 5.82, 3.403], [0.031, 5.826, 4.774], [0.025, 3.896, 6.16], [1.967, 3.855, 7.538], [1.947, 5.819, 8.914], [-0.016, 5.822, 10.293], [3.875, 0.003, 0.685], [5.811, 0.023, 2.03], [5.79, 1.919, 3.407], [3.874, 1.955, 4.767], [3.875, 0.006, 6.167], [5.814, -0.003, 7.576], [5.816, 1.92, 8.933], [3.87, 1.933, 10.272], [3.856, 3.877, 0.659], [5.816, 3.854, 2.023], [5.815, 5.84, 3.431], [3.848, 5.802, 4.793], [3.855, 3.872, 6.14], [5.789, 3.883, 7.554], [5.812, 5.839, 8.94], [3.896, 5.826, 10.298]]}}, "second_layer": {"material": "Si0.90625Sn0.09375", "cell": "one special quasirandom structure of 32 atoms", "unstrained_a_by_Vegards_law_A": 5.535, "mean_strain_in_plane_percent": -0.89, "strain_along_growth_axis_percent": 0.58, "mean_tensile_stress_in_plane_GPa": -1.4, "mean_bond_lengths_A": {"Si–Si": 2.36, "Si–Sn": 2.518, "Sn–Sn": 2.683}, "band_gap_eV": {"HSE06": 0.877, "HSE06 with spin–orbit coupling": 0.818}, "HSE06_valleys_above_conduction_edge_eV": {"Δ": [0.0, 0.0, 0.06], "X": [0.07, 0.11, 0.12], "L": [0.89, 0.92, 0.92, 0.92], "Γ": [1.92]}, "splitting_of_top_two_valence_bands_from_its_parents_under_this_strain_eV": 0.061, "small_cells_own_highest_level_above_the_valence_edge_eV": 0.074, "structure_before_relaxing": {"cell_A": [[7.758, 0.0, 0.0], [0.0, 7.758, 0.0], [0.0, 0.0, 11.163]], "symbols": ["Si", "Si", "Si", "Si", "Si", "Si", "Si", "Si", "Si", "Si", "Si", "Si", "Si", "Si", "Si", "Si", "Si", "Si", "Si", "Si", "Si", "Si", "Sn", "Si", "Si", "Si", "Si", "Si", "Si", "Sn", "Si", "Sn"], "positions_A": [[0.0, 0.0, 0.698], [1.94, 0.0, 2.093], [1.94, 1.94, 3.488], [0.0, 1.94, 4.884], [0.0, 0.0, 6.279], [1.94, 0.0, 7.675], [1.94, 1.94, 9.07], [0.0, 1.94, 10.465], [0.0, 3.879, 0.698], [1.94, 3.879, 2.093], [1.94, 5.819, 3.488], [0.0, 5.819, 4.884], [0.0, 3.879, 6.279], [1.94, 3.879, 7.675], [1.94, 5.819, 9.07], [0.0, 5.819, 10.465], [3.879, 0.0, 0.698], [5.819, 0.0, 2.093], [5.819, 1.94, 3.488], [3.879, 1.94, 4.884], [3.879, 0.0, 6.279], [5.819, 0.0, 7.675], [5.819, 1.94, 9.07], [3.879, 1.94, 10.465], [3.879, 3.879, 0.698], [5.819, 3.879, 2.093], [5.819, 5.819, 3.488], [3.879, 5.819, 4.884], [3.879, 3.879, 6.279], [5.819, 3.879, 7.675], [5.819, 5.819, 9.07], [3.879, 5.819, 10.465]]}, "structure_after_relaxing": {"cell_A": [[7.758, 0.0, 0.0], [0.0, 7.758, 0.0], [0.0, 0.0, 11.134]], "symbols": ["Si", "Si", "Si", "Si", "Si", "Si", "Si", "Si", "Si", "Si", "Si", "Si", "Si", "Si", "Si", "Si", "Si", "Si", "Si", "Si", "Si", "Si", "Sn", "Si", "Si", "Si", "Si", "Si", "Si", "Sn", "Si", "Sn"], "positions_A": [[0.042, -0.011, 0.745], [1.921, -0.005, 2.143], [1.921, 1.918, 3.475], [0.021, 1.916, 4.836], [0.025, 0.002, 6.209], [1.921, 0.015, 7.63], [1.932, 1.936, 9.056], [0.132, 1.932, 10.566], [0.021, 3.903, 0.724], [1.919, 3.884, 2.145], [1.937, 5.837, 3.46], [0.035, 5.833, 4.821], [0.134, 3.868, 6.109], [1.916, 3.857, 7.621], [1.831, 5.816, 8.937], [0.034, 5.844, 10.454], [3.844, 0.088, 0.85], [5.84, 0.018, 2.119], [5.838, 1.939, 3.504], [3.858, 1.916, 4.84], [3.858, -0.022, 6.236], [5.841, -0.074, 7.527], [5.806, 1.834, 9.165], [3.731, 1.928, 10.58], [3.858, 3.796, 0.828], [5.838, 3.86, 2.117], [5.818, 5.817, 3.48], [3.841, 5.831, 4.821], [3.739, 3.886, 6.137], [5.833, 3.959, 7.527], [5.949, 5.942, 9.035], [3.866, 5.837, 10.451]]}}, "superlattice_before_relaxing": {"cell_A": [[7.758, 0.0, 0.0], [0.0, 7.758, 0.0], [0.0, 0.0, 33.13]], "symbols": ["Si", "Si", "Si", "Ge", "Ge", "Si", "Si", "Si", "Si", "Si", "Si", "Si", "Ge", "Si", "Ge", "Si", "Si", "Si", "Si", "Si", "Ge", "Si", "Si", "Si", "Si", "Ge", "Ge", "Si", "Si", "Ge", "Si", "Si", "Si", "Si", "Si", "Ge", "Si", "Si", "Si", "Si", "Si", "Si", "Si", "Si", "Si", "Ge", "Ge", "Si", "Si", "Si", "Si", "Si", "Si", "Si", "Si", "Si", "Si", "Si", "Si", "Si", "Si", "Si", "Si", "Si", "Si", "Si", "Si", "Si", "Si", "Si", "Sn", "Si", "Si", "Si", "Si", "Si", "Si", "Sn", "Si", "Sn", "Si", "Si", "Si", "Si", "Si", "Si", "Si", "Si", "Si", "Si", "Si", "Si", "Si", "Si", "Si", "Si"], "positions_A": [[0.004, 0.008, 0.691], [1.947, 7.756, 2.044], [1.967, 1.939, 3.381], [0.002, 1.931, 4.744], [0.004, 7.74, 6.189], [1.944, 0.024, 7.559], [1.944, 1.939, 8.907], [0.011, 1.937, 10.267], [0.024, 3.873, 0.664], [1.943, 3.882, 2.037], [1.944, 5.82, 3.403], [0.031, 5.826, 4.774], [0.025, 3.896, 6.16], [1.967, 3.855, 7.538], [1.947, 5.819, 8.914], [7.742, 5.822, 10.293], [3.875, 0.003, 0.685], [5.811, 0.023, 2.03], [5.79, 1.919, 3.407], [3.874, 1.955, 4.767], [3.875, 0.006, 6.167], [5.814, 7.755, 7.576], [5.816, 1.92, 8.933], [3.87, 1.933, 10.272], [3.856, 3.877, 0.659], [5.816, 3.854, 2.023], [5.815, 5.84, 3.431], [3.848, 5.802, 4.793], [3.855, 3.872, 6.14], [5.789, 3.883, 7.554], [5.812, 5.839, 8.94], [3.896, 5.826, 10.298], [0.004, 0.008, 11.643], [1.947, 7.756, 12.996], [1.967, 1.939, 14.334], [0.002, 1.931, 15.697], [0.024, 3.873, 11.617], [1.943, 3.882, 12.99], [1.944, 5.82, 14.356], [0.031, 5.826, 15.727], [3.875, 0.003, 11.638], [5.811, 0.023, 12.983], [5.79, 1.919, 14.359], [3.874, 1.955, 15.719], [3.856, 3.877, 11.612], [5.816, 3.854, 12.975], [5.815, 5.84, 14.383], [3.848, 5.802, 15.746], [0.042, 7.747, 17.174], [1.921, 7.754, 18.571], [1.921, 1.918, 19.904], [0.021, 1.916, 21.265], [0.025, 0.002, 22.638], [1.921, 0.015, 24.059], [1.932, 1.936, 25.485], [0.132, 1.932, 26.995], [0.021, 3.903, 17.152], [1.919, 3.884, 18.574], [1.937, 5.837, 19.889], [0.035, 5.833, 21.25], [0.134, 3.868, 22.538], [1.916, 3.857, 24.05], [1.831, 5.816, 25.366], [0.034, 5.844, 26.883], [3.844, 0.088, 17.279], [5.84, 0.018, 18.548], [5.838, 1.939, 19.933], [3.858, 1.916, 21.269], [3.858, 7.737, 22.665], [5.841, 7.684, 23.955], [5.806, 1.834, 25.594], [3.731, 1.928, 27.009], [3.858, 3.796, 17.257], [5.838, 3.86, 18.546], [5.818, 5.817, 19.909], [3.841, 5.831, 21.25], [3.739, 3.886, 22.566], [5.833, 3.959, 23.956], [5.949, 5.942, 25.464], [3.866, 5.837, 26.88], [0.042, 7.747, 28.309], [1.921, 7.754, 29.706], [1.921, 1.918, 31.039], [0.021, 1.916, 32.399], [0.021, 3.903, 28.287], [1.919, 3.884, 29.708], [1.937, 5.837, 31.023], [0.035, 5.833, 32.384], [3.844, 0.088, 28.413], [5.84, 0.018, 29.682], [5.838, 1.939, 31.067], [3.858, 1.916, 32.404], [3.858, 3.796, 28.391], [5.838, 3.86, 29.68], [5.818, 5.817, 31.043], [3.841, 5.831, 32.384]]}, "superlattice_after_relaxing": {"cell_A": [[7.758, 0.0, 0.0], [0.0, 7.758, 0.0], [0.0, 0.0, 33.13]], "symbols": ["Si", "Si", "Si", "Ge", "Ge", "Si", "Si", "Si", "Si", "Si", "Si", "Si", "Ge", "Si", "Ge", "Si", "Si", "Si", "Si", "Si", "Ge", "Si", "Si", "Si", "Si", "Ge", "Ge", "Si", "Si", "Ge", "Si", "Si", "Si", "Si", "Si", "Ge", "Si", "Si", "Si", "Si", "Si", "Si", "Si", "Si", "Si", "Ge", "Ge", "Si", "Si", "Si", "Si", "Si", "Si", "Si", "Si", "Si", "Si", "Si", "Si", "Si", "Si", "Si", "Si", "Si", "Si", "Si", "Si", "Si", "Si", "Si", "Sn", "Si", "Si", "Si", "Si", "Si", "Si", "Sn", "Si", "Sn", "Si", "Si", "Si", "Si", "Si", "Si", "Si", "Si", "Si", "Si", "Si", "Si", "Si", "Si", "Si", "Si"], "positions_A": [[-0.005, -0.0, 0.671], [1.955, 7.753, 2.007], [1.971, 1.939, 3.355], [0.003, 1.931, 4.728], [0.004, 7.742, 6.191], [1.943, 0.025, 7.573], [1.944, 1.939, 8.929], [0.012, 1.936, 10.295], [0.018, 3.887, 0.65], [1.949, 3.89, 2.011], [1.95, 5.824, 3.387], [0.033, 5.829, 4.764], [0.026, 3.897, 6.159], [1.967, 3.853, 7.549], [1.947, 5.818, 8.934], [7.743, 5.82, 10.322], [3.881, 0.004, 0.627], [5.801, 0.02, 2.006], [5.783, 1.92, 3.386], [3.872, 1.955, 4.759], [3.875, 0.009, 6.174], [5.815, 7.756, 7.591], [5.815, 1.919, 8.958], [3.868, 1.93, 10.305], [3.859, 3.883, 0.616], [5.807, 3.863, 2.004], [5.807, 5.844, 3.423], [3.844, 5.804, 4.796], [3.853, 3.87, 6.143], [5.788, 3.882, 7.567], [5.811, 5.839, 8.964], [3.894, 5.826, 10.332], [0.008, 0.007, 11.676], [1.94, 7.753, 13.051], [1.962, 1.939, 14.397], [-0.003, 1.937, 15.785], [0.027, 3.87, 11.653], [1.942, 3.879, 13.04], [1.938, 5.814, 14.417], [0.024, 5.814, 15.808], [3.872, 0.003, 11.684], [5.819, 0.023, 13.022], [5.797, 1.916, 14.408], [3.883, 1.936, 15.775], [3.853, 3.874, 11.65], [5.817, 3.849, 13.015], [5.823, 5.837, 14.425], [3.858, 5.814, 15.794], [-0.005, 7.736, 17.168], [1.952, 7.76, 18.469], [1.956, 1.905, 19.846], [0.026, 1.91, 21.194], [0.03, 0.007, 22.6], [1.918, 0.019, 24.041], [1.93, 1.936, 25.474], [0.139, 1.931, 26.993], [-0.0, 3.893, 17.181], [1.952, 3.868, 18.514], [1.948, 5.843, 19.819], [0.052, 5.834, 21.212], [0.141, 3.858, 22.494], [1.911, 3.852, 24.031], [1.828, 5.816, 25.347], [0.038, 5.85, 26.874], [3.887, -0.002, 17.133], [5.809, -0.013, 18.529], [5.807, 1.933, 19.888], [3.857, 1.911, 21.255], [3.856, 7.735, 22.652], [5.847, 7.687, 23.935], [5.806, 1.833, 25.59], [3.723, 1.926, 27.012], [3.882, 3.873, 17.146], [5.81, 3.883, 18.533], [5.811, 5.814, 19.914], [3.827, 5.833, 21.231], [3.735, 3.885, 22.549], [5.84, 3.956, 23.933], [5.952, 5.944, 25.449], [3.862, 5.842, 26.873], [0.054, 7.747, 28.316], [1.912, 7.751, 29.762], [1.906, 1.949, 31.073], [0.002, 1.943, 32.452], [0.026, 3.909, 28.278], [1.912, 3.897, 29.719], [1.93, 5.818, 31.092], [-0.016, 5.824, 32.426], [3.828, 0.088, 28.431], [5.844, 0.026, 29.672], [5.851, 1.945, 31.062], [3.876, 1.945, 32.39], [3.852, 3.799, 28.392], [5.844, 3.862, 29.667], [5.824, 5.821, 31.019], [3.891, 5.822, 32.4]]}, "run_times": ["r²SCAN+rVV10 relaxation of a strained layer in VASP, 2 runs (32 atoms): 1,095 to 1,372 s each on 16 vCPUs (AMD EPYC, Intel Xeon).", "r²SCAN and HSE06 levels of a strained layer in VASP, 2 runs (32 atoms): 494 to 1,542 s each on 16 vCPUs (AMD EPYC, Intel Xeon).", "r²SCAN levels of a strained layer, without and with spin–orbit coupling, in VASP, 2 runs (32 atoms): 204 to 342 s each on 16 vCPUs (AMD EPYC, Intel Xeon).", "r²SCAN relaxation of the superlattice in VASP (96 atoms): 381 s on 60 vCPUs (AMD EPYC)."]}